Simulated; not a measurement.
{"formula": "CdCl2", "space_group": "R-3m", "property": "the electronic and static permittivities, Born charges and optical vibrations at Γ", "method": {"name": "the dielectric response, starting from the crystal as relaxed in r²SCAN+D4", "program": "our DFT code", "run_in": "r²SCAN+D4", "as_run": ["Our DFT code calculated the response to a field by perturbation theory in r²SCAN, and the vibrations at Γ from displacements in r²SCAN+D4, for the relaxed crystal."], "by_quantity": ["birefringence: r²SCAN, of the electrons alone, at long wavelengths; in size", "electronic permittivity: r²SCAN", "refractive index: r²SCAN, of the electrons alone, at long wavelengths"], "in_general": "Perturbation theory gives the electronic permittivity and, except in most magnets, the Born charges. Where it can't take the ground state's functional, another stands in. Harmonic vibrations give the ions' part. Against measurements, r²SCAN's electronic permittivity was typically 5% off (HSE06's 2%), at worst 31% high or 66% low, and the top frequency 3%. Across 120 crystals, r²SCAN's static permittivity was typically 4% off below 20, and 21% above. Our DFT code gives the electrons' response and force constants. A repeat uses VASP. Our own scripts take slopes where runs give only forces or Berry phases, impose symmetry and sum rules, find the modes, and apply Gonze and Lee's formulas."}, "notes": ["Our DFT code calculated the response to a field by perturbation theory in r²SCAN, and the vibrations at Γ from displacements in r²SCAN+D4, for the relaxed crystal."], "structure": {"cell": {"a": 3.845, "c": 17.636}, "sites": [["Cd", "3a", 0, 0, 0], ["Cl", "6c", 0, 0, 0.2522]], "relaxed_in": "r²SCAN+D4", "starting_structure": "a measured one from the Crystallography Open Database"}, "values": {"electronic_permittivity": "3.23 (in r²SCAN)", "static_permittivity": 6.4, "refractive_index": "1.798 (in r²SCAN)", "birefringence": "0.155 (in r²SCAN)", "lowest_optical_vibration_at_Γ_in_cm⁻¹": 133, "highest_vibration_at_Γ_without_the_longitudinal_shift_in_cm⁻¹": 230, "highest_vibration_at_Γ_with_the_longitudinal_shift_in_cm⁻¹": 237}, "notes_on_the_results": {"notes": ["Electronic permittivity ε∞, with the ions held: 3.42 in the plane of a and b and 2.87 along c, with a mean of 3.23. Well below the gap and above the vibrations, the mean gives a refractive index of 1.798, and the birefringence is 0.155, with the lower index for a field along c.", "Born charges in e, as means over directions: Cd +2.27 (principal values +1.59, +2.62 and +2.62), Cl −1.14 (principal values −1.31, −1.31 and −0.79).", "Static permittivity, with the ions free and the cell held: 7.65 in the plane of a and b and 3.76 along c, with a mean of 6.35. Of the 3.12 that the ions add to the mean, 2.82 comes from the vibration at 156 cm⁻¹ (kinetic energy 61% Cl and 39% Cd) and 0.30 from that at 207 cm⁻¹ (61% Cl and 39% Cd). The polar vibrations' mean frequency, weighted by what each adds and taken over inverse squares, is 159 cm⁻¹.", "Optical vibrations at Γ, without the longitudinal shift, in cm⁻¹: 133 (×2), 156* (×2), 207*, 230. Those marked * are infrared-active. The lowest one's kinetic energy is 100% Cl, and the highest one's 100% Cl. With the field that a long polar wave brings, the highest frequency in any direction is 237 cm⁻¹, and that vibration's kinetic energy is 61% Cl and 39% Cd."]}, "run_times": {"this_calculation": ["Our DFT code, r²SCAN+D4 finite-difference Γ-point phonons with their ground state (3 atoms, 108 k-points): 21 s on 4 vCPUs (AMD EPYC).", "Our DFT code, r²SCAN DFPT permittivity and Born charges with their ground state (3 atoms, 108 k-points, 144-point k-mesh for the field's response in a reduced basis): 76 s on 4 vCPUs (AMD EPYC).", "Together these used 6.5 vCPU-minutes."]}}